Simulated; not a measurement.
{"formula": "C10H6Cl6HgN2", "space_group": "P-4b2", "property": "band gap under pressure", "method": {"name": "r²SCAN+rVV10, from cells of slightly less and more volume with the shape and atoms relaxed, at 0 K", "program": "dft", "known_error": "In our tests of r²SCAN on nine mostly stiff crystals without moments, the gap's dE/d ln V was on average 1.0 eV from the measured one and its dE/dP 7 meV per GPa, though a soft crystal's error per GPa can be many times that."}, "notes": ["Its molecules, chains or layers are only weakly bound to one another, so the modulus, and any slope per GPa, is rough.", "The slopes leave out spin–orbit coupling, which can change them.", "The remaining notes are on the crystal's structure and ground state.", "The gap in r²SCAN+rVV10 is typically 20 to 30% too narrow, by our tests."], "structure": {"cell": {"a": 13.996, "c": 3.772}, "sites": [["Hg", "2c", 0, 0.5, 0], ["C", "4g", 0.2403, 0.7403, 0], ["C", "8i", 0.0983, 0.292, 0.1089], ["C", "8i", 0.1673, 0.2208, 0.1125], ["N", "4g", 0.38, 0.88, 0], ["H", "4g", 0.1857, 0.6857, 0], ["H", "8i", 0.0256, 0.2792, 0.1963], ["Cl", "4h", 0.0962, 0.5962, 0.5], ["Cl", "8i", 0.1079, 0.8631, 0.7416]], "relaxed_in": "r²SCAN+rVV10", "starting_structure": "a measured one from the Crystallography Open Database"}, "values": {"gap_slope_with_pressure_meV_per_GPa": null, "gap_slope_with_log_volume_eV": null, "least_direct_gap_slope_with_log_volume_eV": 2.0, "hydrostatic_bulk_modulus_GPa": 14.2}, "ground_state": {"method": "r²SCAN+rVV10", "program": "dft", "energy_above_hull_meV_per_atom": 241, "band_gap_eV": 3.19, "band_gap_with_spin_orbit_eV": 3.14, "magnetic_order": "none"}, "notes_on_the_results": {"notes": ["With 2% less and more volume (steps of 0.02 in ln V), and the shape and atoms relaxed, the pressure changes by +0.31 and −0.26 GPa, which is a bulk modulus of 14.2 GPa. Each 1% of volume changes a by 0.33% and c by 0.34%.", "The r²SCAN+rVV10 gap changes by −26 meV when squeezed and by +18 meV when stretched. Those make no single slope, as the top of the valence bands moves to another k-point when squeezed. The squeezed side alone gives a dE/d ln V of 1.32 eV and the stretched side 0.91, and neither counts as a result.", "The least direct gap changes by −41 meV when squeezed and by +39 meV when stretched, so its dE/d ln V is 2.00 eV and its dE/dP is −140.6 meV per GPa."]}, "run_times": {"this_property": ["r²SCAN+rVV10 relaxation in a fixed cell, 5 runs (50 atoms, 56 k-points): from 28 s (1 step) to 67 s (6 steps) on 16 vCPUs (AMD EPYC), summing to 3.7 min.", "r²SCAN+rVV10 single point with band energies, 3 runs (50 atoms, 12 k-points): from 14 s (bands at 12 k-points) to 21 s (bands at 20 k-points) on 16 vCPUs (AMD EPYC), summing to 52 s.", "Together these used 74 vCPU-minutes."]}}